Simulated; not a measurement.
{"formula": "Tl2VBr4", "space_group": "Pbam", "property": "Bader charges", "method": {"name": "r²SCAN+U+rVV10 (U = 1 eV on V), with Bader's analysis of the density", "program": "our DFT code", "known_error": "In our tests on over 100 crystals, our DFT code's and VASP's mean charges of an element differed by 0.01 e in the median, and by about 0.3 e at most, in perchlorates, where our DFT code's match a calculation with all the electrons."}, "notes": ["A Bader charge is not an oxidation state: in a salt it's usually smaller, and in an alloy it also counts how the atoms share the space.", "Our own script averages the atoms' charges, and gives any maximum of the density on a bond between two like atoms of a non-metal or metalloid to those atoms.", "The values leave out spin–orbit coupling.", "The remaining notes are on the crystal's structure and ground state.", "In our tests on five chlorides and bromides, the gap in r²SCAN with a U was up to 1.5 eV too narrow.", "With spin–orbit coupling a gap in r²SCAN+U+rVV10 is usually too narrow, so it needn't be nearer the real one than the gap without.", "r²SCAN+U+rVV10 can choose the wrong magnetic order, or give one to a crystal that really has none."], "caution": "The crystal's structure or ground state is in some doubt; see the notes after the results.", "structure": {"cell": {"a": 8.65, "b": 12.163, "c": 4.02}, "sites": [["Tl", "4g", 0.0732, 0.3352, 0], ["V", "2b", 0, 0, 0.5], ["Br", "4g", 0.1823, 0.0699, 0], ["Br", "4h", 0.1391, 0.808, 0.5]], "relaxed_in": "r²SCAN+U+rVV10 (U = 1 eV on V)", "starting_structure": "a calculated one from the Alexandria database"}, "values": {"mean_charges_e": {"Tl": 0.67, "V": 1.36, "Br": -0.67}, "mean_basin_volumes_Å3": {"Tl": 32.0, "V": 12.6, "Br": 33.1}}, "ground_state": {"method": "r²SCAN+U+rVV10", "program": "our DFT code", "energy_above_hull_meV_per_atom": 28, "magnetic_order": "ferromagnetic", "kind_of_order_is_decided_in_this_method": false}, "notes_on_the_results": {"notes": ["The remaining notes are on the crystal's structure and ground state.", "The magnetic order is undecided, since the lowest states are too close to rank with confidence.", "The gap depends on the order: in r²SCAN+U+rVV10 and on the same k-points, another state, with opposed spins and no net moment, has a gap that is 0.14 eV wider."]}, "run_times": {"this_property": ["Our DFT code, r²SCAN+U+rVV10 single point with Bader charges (14 atoms, 120 k-points, spin-polarised): 39 s on 16 vCPUs (Intel Xeon)."]}}